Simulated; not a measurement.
{"formula": "Na2S4O6·2H2O", "space_group": "C2", "property": "Seebeck coefficient against doping and temperature", "of": {"carriers": "electrons"}, "method": {"name": "Boltzmann equation at a constant relaxation time, on r²SCAN's bands with spin–orbit coupling", "program": "The DFT code and BoltzTraP2 26.3.1", "known_error": "In our only tests with gaps over 1 eV in r²SCAN, on three oxides and TiCoSb, whose gaps reach 2.2 eV, it fell short of all 14 measured coefficients, typically by a third."}, "notes": ["BoltzTraP2 interpolated the bands from 430 k-points that symmetry leaves distinct, and misses further points near the edges by about 1 meV.", "Each mass is that of one parabolic band with as many electrons and the same conductivity or Seebeck coefficient.", "While one sign of carrier conducts, the coefficient depends on how the relaxation time changes with energy, and not on its length. The second set of values has scattering in proportion to the density of states, which in doped crystals missed measurements by more, nearly always falling short, and sometimes had the wrong sign.", "The highest power factor is sought among the dopings of 10¹⁷ to 10²¹ per cm³ that give the coefficient the carriers' own sign, and leave the Fermi level within 0.5 eV of the gap.", "Doping only moves the Fermi level in the static crystal's bands, which is crude at 10²¹ per cm³. Phonon drag and polarons are left out, and whether the crystal can be so doped or so heated isn't calculated.", "The remaining notes are on the crystal's structure and ground state.", "The gap in r²SCAN is typically 20 to 30% too narrow, by our tests."], "caution": "Some of these results are doubtful; see the notes after them.", "structure": {"cell": {"a": 14.514, "b": 6.331, "c": 5.42, "beta": 105.7}, "sites": [["Na", "4c", 0.2278, 0, 0.4784], ["H", "4c", 0.086, 0.6464, 0.258], ["H", "4c", 0.0975, 0.6559, 0.5519], ["S", "4c", 0.0234, 0.085, 0.8414], ["S", "4c", 0.1343, 0.3193, 0.9168], ["O", "4c", 0.0892, 0.5271, 0.8836], ["O", "4c", 0.1245, 0.7058, 0.4171], ["O", "4c", 0.1813, 0.2672, 0.7183], ["O", "4c", 0.193, 0.2801, 0.1767]], "relaxed_in": "r²SCAN", "starting_structure": "a calculated one from the Materials Project"}, "values": {"net_doping_per_cm3": [1e+18, 1e+19, 1e+20, 1e+21], "seebeck_coefficient_microvolt_per_K": {"300 K": [-690, -492, -292, -78], "600 K": [-719, -521, -321, -109], "900 K": [-734, -535, -335, -125]}, "seebeck_coefficient_with_scattering_by_density_of_states_microvolt_per_K": {"300 K": [-725, -527, -327, -108], "600 K": [-750, -551, -351, -134], "900 K": [-757, -558, -358, -143]}, "seebeck_coefficient_by_axis_microvolt_per_K": {"best conducting": {"300 K": [-691, -492, -292, -78], "600 K": [-719, -521, -321, -109], "900 K": [-733, -535, -335, -124]}, "second": {"300 K": [-618, -419, -217, -84], "600 K": [-658, -460, -260, -152], "900 K": [-804, -606, -408, -225]}, "third": {"300 K": [-676, -478, -279, -5], "600 K": [-737, -539, -342, -65], "900 K": [-723, -524, -328, -178]}}, "conductivity_over_relaxation_time_1e18_per_ohm_m_s": {"300 K": [0.019, 0.19, 1.9, 18], "600 K": [0.018, 0.18, 1.8, 17], "900 K": [0.017, 0.17, 1.7, 16]}, "conductivity_over_relaxation_time_by_axis_1e18_per_ohm_m_s": {"best conducting": {"300 K": [0.058, 0.58, 5.7, 55], "600 K": [0.054, 0.54, 5.4, 51], "900 K": [0.05, 0.5, 5.0, 47]}, "second": {"300 K": [0.00019, 0.0019, 0.018, 0.078], "600 K": [0.00011, 0.001, 0.0099, 0.088], "900 K": [9.9e-05, 0.00099, 0.01, 0.11]}, "third": {"300 K": [9.4e-05, 0.00093, 0.0092, 0.071], "600 K": [8.7e-05, 0.00087, 0.0087, 0.058], "900 K": [8e-05, 0.0008, 0.0077, 0.059]}}, "fermi_level_above_the_conduction_band_bottom_eV": {"300 K": [-0.16, -0.1, -0.04, 0.06], "600 K": [-0.35, -0.23, -0.11, 0.05], "900 K": [-0.55, -0.37, -0.19, 0.04]}, "conductivity_mass_in_electron_masses": {"300 K": [1.5, 1.5, 1.5, 1.5], "600 K": [1.6, 1.6, 1.6, 1.7], "900 K": [1.7, 1.7, 1.7, 1.8]}, "seebeck_mass_in_electron_masses": {"300 K": [4.6, 4.6, 4.4, 2.7], "600 K": [2.9, 2.9, 2.8, 2.0], "900 K": [2.1, 2.1, 2.1, 1.6]}, "highest_power_factor_over_relaxation_time_1e10_W_per_m_K2_s": {"300 K": 21, "600 K": 27, "900 K": 30}, "doping_at_that_power_factor_per_cm3": {"300 K": 3e+20, "600 K": 4e+20, "900 K": 5e+20}, "seebeck_coefficient_at_that_power_factor_microvolt_per_K": {"300 K": -185, "600 K": -190, "900 K": -194}, "gap_of_these_bands_eV": 3.99}, "ground_state": {"method": "r²SCAN", "program": "dft", "energy_above_hull_meV_per_atom": 40, "magnetic_order": "none"}, "notes_on_the_results": {"notes": ["The bands have a gap of 3.99 eV, against a gap of 3.99 eV without spin–orbit coupling.", "Within 0.3 eV of their bottom, the conduction bands have minima at the zone-boundary point k = (0.5, 0.5, −0.5) (one valley). Here k is in the reciprocal axes of the conventional cell. Valleys with a barrier of under 15 meV between them count as one.", "The values without an axis are for grains of all orientations side by side. In so low a symmetry the axes are the conductivity's principal ones, which are found anew at each doping and temperature. It can conduct under 5% as well along the second and along the third as it does at best, so the coefficient there is of little use."]}, "run_times": {"this_property": ["r²SCAN+SOC single point with band energies, 3 runs (18 atoms, 48 k-points): from 26 s (bands at 48 k-points) to 76 s (bands at 263 k-points) on 16 vCPUs (AMD EPYC), summing to 2.5 min.", "BoltzTraP2, band interpolation and Boltzmann transport (18 atoms, 14 bands, 430 irreducible k-points): 8 s on 4 vCPUs (Intel Xeon).", "BoltzTraP2, band interpolation and search for valleys (18 atoms, 14 bands, 430 irreducible k-points): 3 s on 4 vCPUs (Intel Xeon).", "Together these used 40 vCPU-minutes."]}}